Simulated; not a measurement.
{"formula": "C8H16N4S2", "space_group": "C2/c", "property": "spin–orbit splittings at the band edges", "method": {"name": "r²SCAN with spin–orbit coupling", "program": "dft", "known_error": "In our tests on 11 semiconductors with no atom heavier than tellurium, r²SCAN's split-off energies were typically 5% under the measured ones (in Carrier and Wei, arXiv:cond-mat/0403409), while its gaps are usually too narrow, and its spin splittings have had only one test against measurement (Sakano et al., arXiv:1205.3005)."}, "notes": ["The bands, and so the gap, were made self-consistent with spin–orbit coupling, with no atom moved.", "The crystal has an inversion, which with time reversal keeps every level twofold, so no band's spins are split.", "Coordinates of k are in the reciprocal axes of the conventional cell."], "caution": "The crystal's structure or ground state is in some doubt; see the notes after the results.", "values": {"r²SCAN_gap_without_the_coupling_eV": 1.7, "r²SCAN_gap_with_the_coupling_eV": 1.7, "valence_top_at": "near k = (0.58, 0, −0.42)", "conduction_bottom_at": "near k = (0.96, 0.21, 0)", "valence_spin_splitting_meV": 0, "valence_spin_splitting_coefficient_α_eV_Å": 0, "conduction_spin_splitting_meV": 0, "conduction_spin_splitting_coefficient_α_eV_Å": 0}, "structure": {"cell": {"a": 15.602, "b": 5.985, "c": 11.95, "beta": 103.72}, "sites": [["C", "8f", 0.023, 0.1346, 0.3748], ["C", "8f", 0.0384, 0.2021, 0.7192], ["C", "8f", 0.0903, 0.1551, 0.2987], ["C", "8f", 0.2144, 0.2529, 0.0343], ["H", "8f", 0.0059, 0.2974, 0.4045], ["H", "8f", 0.0216, 0.2987, 0.6393], ["H", "8f", 0.0494, 0.0311, 0.4503], ["H", "8f", 0.0984, 0.2741, 0.7738], ["H", "8f", 0.0992, 0.3284, 0.2751], ["H", "8f", 0.155, 0.0902, 0.3428], ["H", "8f", 0.1493, 0.0468, 0.125], ["H", "8f", 0.2373, 0.0711, 0.5689], ["N", "8f", 0.0587, 0.0285, 0.191], ["N", "8f", 0.2013, 0.0635, 0.0833], ["S", "8f", 0.1583, 0.4878, 0.0437]], "relaxed_in": "r²SCAN+rVV10", "starting_structure": "a measured one from the Crystallography Open Database"}, "ground_state": {"method": "r²SCAN+rVV10", "program": "dft", "energy_above_hull_meV_per_atom": 175, "magnetic_order": "none"}, "notes_on_the_results": {"notes": ["Without the coupling, neither edge is a threefold level that lies clear of the other bands, so no split-off energy is given.", "The remaining notes are on the crystal's structure and ground state.", "Its volume ends 8% smaller than in the measured structure from which it began. The calculation leaves out thermal and zero-point expansion.", "In our tests on crystals of molecules, so narrow a gap in r²SCAN+rVV10 was typically 25 to 40% narrower than HSE06's, which may itself be too narrow."]}, "run_times": {"this_property": ["r²SCAN single point, 2 runs (60 atoms): 9 s (24 k-points) and 12 s (100 k-points) on 16 vCPUs (AMD EPYC).", "r²SCAN single point with band energies, 3 runs (60 atoms, 24 k-points): from 12 s (bands at 32 k-points) to 18 s (bands at 62 k-points) on 16 vCPUs (AMD EPYC), summing to 42 s.", "r²SCAN+SOC single point with band energies (60 atoms, 24 k-points, with a search for the band edges over many further k-points): 26 s on 16 vCPUs (AMD EPYC).", "Together these used 24 vCPU-minutes."]}}